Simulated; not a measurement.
{"formula": "Ca2CrF8", "space_group": "P-1", "property": "magnetic ground state among collinear orders", "method": {"name": "r²SCAN+U (U = 1 eV on Cr)", "program": "our DFT code", "known_error": "On oxides and halides with a U in our tests, it told rightly whether a magnet has a net moment or is an antiferromagnet in 158 of 184, missed measured ordered moments by 0.3 μB on average, and gave an order to 10 of 11 that really have none. Its competing phases and elements may have used any of our builds. Put on one zero, their energies agreed within 0.13 meV per atom in nine of ten, but about one magnetic run in fifty ended in another state."}, "notes": ["The moments are spins alone, and a site's is that within a sphere whose radius is about 0.4 of its atom's shortest bond.", "The crystal's structure is within 0.1 Å of space group C2/m.", "In our tests on five chlorides and bromides, the gap in r²SCAN with a U was up to 1.5 eV too narrow. We have tested no fluoride, whose gap may be several eV too narrow.", "With a U, an order of the d orbitals can distort a crystal far more than it really does."], "caution": "Some of these results are doubtful; see the notes after them.", "values": {"magnetic_order": "ferromagnetic", "kind_of_order_is_decided_in_this_method": false, "net_moment_μB_per_formula_unit": 2.0, "magnetisation_T": 0.16, "site_moments_μB": {"Cr": 1.61}, "list_of_orders": [{"order": "spins opposed in none of the Cr–Cr pairs at 4.48 Å, none at 5.91 Å and all at 5.94 Å", "energy_meV_per_magnetic_atom": 0.0}, {"order": "parallel spins", "energy_meV_per_magnetic_atom": 0}, {"order": "spins opposed in none of the Cr–Cr pairs at 4.48 Å, all at 5.91 Å and all at 5.94 Å", "energy_meV_per_magnetic_atom": 0.0}, {"order": "spins opposed in none of the Cr–Cr pairs at 4.48 Å, all at 5.91 Å and none at 5.94 Å", "energy_meV_per_magnetic_atom": 0.1}, {"order": "spins opposed in all of the Cr–Cr pairs at 4.48 Å, all at 5.91 Å and all at 5.94 Å", "energy_meV_per_magnetic_atom": 1.9}]}, "structure": {"cell": {"a": 4.484, "b": 5.907, "c": 5.937, "alpha": 74.55, "beta": 74.68, "gamma": 73.93}, "sites": [["Ca", "2i", 0.3591, 0.336, 0.3458], ["Cr", "1a", 0, 0, 0], ["F", "2i", 0.1909, 0.5879, 0.5977], ["F", "2i", 0.2347, 0.1214, 0.1144], ["F", "2i", 0.257, 0.6982, 0.0554], ["F", "2i", 0.2585, 0.0472, 0.6924]], "relaxed_in": "r²SCAN+U (U = 1 eV on Cr)", "starting_structure": "a guess, made by putting other elements into another crystal's structure, and relaxing or resizing it with learned potentials"}, "ground_state": {"method": "r²SCAN+U", "program": "our DFT code", "energy_above_hull_meV_per_atom": 0}, "repeats": [{"of": "relaxation and ground state", "report": ["VASP relaxed Ca₂CrF₈ again in r²SCAN+U, from our DFT code's structure and magnetic order, with VASP's own PAW files. Our DFT code's values are in brackets.", "It has space group P-1 (within 0.1 Å of space group C2/m), with a = 4.483 Å (4.484 Å), b = 5.904 Å (5.907 Å), c = 5.935 Å (5.937 Å), α = 74.56° (74.55°), β = 74.70° (74.68°), γ = 73.95° (73.93°), and no atom shifted by more than 0.003 Å within the cell.", "Formation energy: −3.544 eV per atom (−3.542).", "Volume: 12.95 Å³ per atom (12.96).", "Gap: 1.29 eV (1.15).", "Net moment: 2.00 μB per formula unit (2.00).", "Largest site moment: 1.61 μB (1.61).", "VASP's U acts within its atomic spheres, on other orbitals than our DFT code's, so the codes differ more than they would without a U. VASP's fitted energies for Cr and F were matched to our DFT code's results, so the formation energies agree partly by construction.", "The repeat ended in the magnetic order that it was started in.", "VASP can't search for the lowest filling of the d orbitals, so it was started from the one that our DFT code found, and kept that. Started from free atoms instead, it finds the same filling."], "run_times": {"this_calculation": ["The learned potential PET-OMat, finite-difference Hessian to precondition DFT's relaxation (11 atoms): 9 s on 4 vCPUs (AMD EPYC).", "VASP, r²SCAN+U relaxation (11 atoms, 280 k-points, spin-polarised, 3 steps): 19 min on 32 vCPUs (AMD EPYC).", "VASP, r²SCAN+U single point (11 atoms, 280 k-points, spin-polarised): 16 min on 16 vCPUs (AMD EPYC).", "VASP, r²SCAN+U single point with band energies (11 atoms, 280 k-points, bands at 292 k-points, spin-polarised): 13 min on 32 vCPUs (AMD EPYC).", "Together these used 21 vCPU-hours."]}}], "notes_on_the_results": {"notes": ["By their coarse meshes of k-points, the list's energies can be several meV off.", "The crystal's relaxation began in space group C2/m with 11 atoms in the primitive cell, and didn't keep that symmetry.", "The magnetic order is undecided, since the lowest states are too close to rank with confidence. One of them has opposed spins and no net moment, and the values are for another.", "This is the lowest state found from ten collinear starts. The list's distances and energies, per Cr, are from rougher runs with fewer k-points, on the structure relaxed from parallel spins. With the full k-points, and relaxed only where that promised a gain, the best other state lies within 0.1 meV per Cr of it. In the rougher runs, an opposed order at +1.9 meV per Cr has a gap in r²SCAN+U that is 0.07 eV wider than parallel spins'. The list leaves out further states, from +1.9 up.", "The electrons with a U may settle in several states, and this is the lowest that a search found in this cell. The orbitals with a U have less symmetry than the starting structure, and the atoms were free to follow."]}}